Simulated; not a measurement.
{"fragment": "CN", "formula": "CN", "covered_by": "N*, 6 in the cell, or 6.0 a nm²", "face": "Rh(111)", "about": "Part of a network of reactions for the thermal atomic layer deposition of Rh on itself. The slab was cut from the crystal at rev-vdW-DF2's lattice (a = 3.811 Å), and is 6.6 Å thick, with its lowest 50% of atoms held. In rev-vdW-DF2's tests of this slab with Cl, CO and an adatom, a finer k-mesh than the energies' moved an energy of adsorption by up to 0.01 eV (0.6%), a wider cell (where the site was the same) by 0.04 eV (2.1%), and more held layers by 0.06 eV (3.0%), where the percentages are of those energies' mean size. The clean slab has no moment in rev-vdW-DF2, but r²SCAN+rVV10 has a magnetic state that is 3 meV an atom lower, which isn't used.", "method": "Plane-wave PAW DFT in our DFT code. rev-vdW-DF2 made the structures and vibrations, from starts that learned potentials proposed, and r²SCAN+rVV10, optB88-vdW and RPBE are single points on those structures. optB88-vdW is close kin to rev-vdW-DF2, so their agreement shows little. RPBE has no dispersion, so it binds large fragments too weakly, to the slab and to each other. A star marks what is adsorbed. Energies are electronic, with no zero-point energy unless they say so. PET-MAD ran with D3 dispersion. The slab is Rh64, with its lowest 32 atoms held, in a cell of 1.01 nm² by 22.5 Å, with a dipole correction. Its k-mesh is 2×2 shifted for structures and 3×3 shifted for energies, which are extrapolated from a Gaussian smearing of 0.2 eV. Each energy had a search for lower electronic states. rev-vdW-DF2's also tested for a magnet, and the other methods have spin only where it found one. In a bond or a structure the slab's atoms are marked (s) and the layer's (l), and z is from the slab's highest atom under the layer alone. Atoms count as bonded within 1.22 times the sum of their covalent radii plus 0.1 Å, and hollows of different stacking aren't told apart. Wavenumbers are with the slab held still, so by the reduced mass the stretch of a bond to one of its atoms is too low, by up to about half where that atom is much the lighter. The layer is held still too, so the stretch of a heavy atom's bond to one of its light atoms can be several times too low. The layer's copies are spectators, and whatever the equation names is added to them. Every structure has that same count, which stay whole on the slab but are arranged anew, and its energy is taken against the layer alone, as its own search arranged it, which needn't be the lowest way. What is added can squeeze the spectators into the rest of a small cell, which can cost more than on a wide face at this coverage. Only a metal atom that is added, bare or in a complex, may bond to spectators, and not if one of its ligands is their like. Any other bond to one counts as another species, and so as another step. Whether such a layer would form, or last at a process's temperature, isn't tested here.", "the_layer_alone_in_rev-vdW-DF2": {"copies_by_their_bonds": {"N to 3 Rh": 6}}, "known_errors": ["Against 9 binding energies of H, O and small molecules on Ru, Rh and Ir, derived from measurements, the mean absolute error was 0.33 eV (29% of the mean size) in rev-vdW-DF2, 0.49 (43%) in r²SCAN+rVV10, 0.33 (29%) in optB88-vdW and 0.29 (25%) in RPBE. In rev-vdW-DF2, all of them were too strong. RPBE's error is mostly that of NH₃ and two alkanes, which it binds too weakly or not at all. In rev-vdW-DF2, 7 differences between them of over 0.2 eV (0.61 on average) were 25% off, and 100% had the right sign. So rev-vdW-DF2 missed our pass mark (0.2 eV and 25%, with differences under 50% off and 85% right in sign). Trends between faces are barely tested. No measured case had a halogen, a precursor or a large ligand, or was on Mo or a compound.", "That check is of clean faces. Among spectators only two values were checked, water's binding among O on Ru and CO's barrier to burning among O on Rh (with 0.44 of a layer, against the measured 0.5), and the mean absolute error was 0.18 eV (20% of the mean size) in rev-vdW-DF2, 0.33 (37%) in r²SCAN+rVV10, 0.18 (21%) in optB88-vdW and 0.27 (30%) in RPBE. These are too few for a pass.", "A lower arrangement may exist. A fragment that is no step's reactant has seldom had such a start.", "Of 161 random states and tops on covered faces, a search twice as long from another seed found one lower by over 0.1 eV for 29 (18%), by 1.12 eV at most, and only a higher one for 25. It found one for 1 of the 2 that had none.", "In 14 random cases with no spin in the narrower cells, VASP's r²SCAN+rVV10 gave the saddles' heights over their two ends within 0.008 eV of this program's on average (1.0% of their mean size), and 0.04 eV at worst."], "search": "The learned potential PET-MAD relaxed 56 starts, and then 32 changes to the lowest. Some were set aside, as it bonded to a spectator (1 start). Another learned potential relaxed the lowest again. DFT relaxed 5 of the proposed structures.", "reaction": "CH4(g) + NH3(g) → CN* + 3.5 H2(g)", "its_energy_eV": {"covered": {"rev-vdW-DF2": 2.73, "r²SCAN+rVV10": 2.89, "optB88-vdW": 2.65, "RPBE": 3.28, "range": "0.63 eV, 22% of their mean size (0.24 eV without RPBE)", "signs": "agree"}, "clean": {"rev-vdW-DF2": 2.22, "r²SCAN+rVV10": 2.32, "optB88-vdW": 2.19, "RPBE": 2.83}}, "rise_from_the_clean_face_eV": {"rev-vdW-DF2": 0.51, "r²SCAN+rVV10": 0.57, "optB88-vdW": 0.46, "RPBE": 0.45, "range": "0.12 eV, 24% of their mean size (0.11 eV without RPBE)", "signs": "agree"}, "in_rev-vdW-DF2": {"bonded": "C to 2 Rh; N to 1 Rh", "bonded_on_the_clean_face": "C to 3 Rh; N to 2 Rh", "bonds_to_the_slab_Å": {"C1–Rh(s)": [1.96, 2.23], "N2–Rh(s)": [2.41]}, "own_bonds_Å": {"C1–N2": 1.2}, "bader_charge_e": -0.47, "bader_charges_e": {"C1": 0.62, "N2": -1.09}, "work_function_eV": {"the_layer_alone": 6.04, "with_it": 6.41}, "wavenumbers_cm-1": "74 141 241 288 416 1891", "to_the_nearest_spectators_Å": ["C1–N(l) 3.39", "C1–N(l) 3.70", "C1–N(l) 4.01"], "structure_Å": "C1 0.00 0.00 1.34; N2 0.49 0.79 2.09; Rh(s) -0.45 -1.07 -0.23; Rh(s) 0.95 1.28 -0.22; N(l) 2.16 -2.58 0.88; N(l) -3.03 2.08 0.91; N(l) -3.13 -2.47 0.94"}, "run_times": ["a search for a fragment's layers with the learned potential PET-MAD (84 atoms): 974 s on 16 vCPUs (AMD EPYC).", "anneals by molecular dynamics, and relaxations with a learned potential, and not DFT (70 atoms): 98 s on one shared H100.", "relaxations with a learned potential, and not DFT, 2 runs (70 to 72 atoms): 1 to 2 s each on one shared H100.", "rev-vdW-DF2 relaxation of a slab in our DFT code, 10 runs (70 to 72 atoms): 39 to 138 s each on 16 vCPUs (AMD EPYC, Intel Xeon).", "rev-vdW-DF2 single point on a slab in our DFT code, with a search for lower electronic states, 4 runs (70 to 72 atoms): 51 to 625 s each on 16 vCPUs (AMD EPYC, Intel Xeon).", "a search for a fragment's poses with the learned potential PET-MAD (66 atoms): 127 s on 16 vCPUs (AMD EPYC).", "a search for a fragment's poses among spectators with the learned potential PET-MAD (72 atoms): 155 s on 16 vCPUs (AMD EPYC).", "r²SCAN+rVV10 single point on a slab in our DFT code, with a search for lower electronic states, 2 runs (70 to 72 atoms): 209 to 325 s each on 16 vCPUs (AMD EPYC, Intel Xeon).", "optB88-vdW single point on a slab in our DFT code, with a search for lower electronic states, 2 runs (70 to 72 atoms): 51 to 74 s each on 16 vCPUs (AMD EPYC).", "RPBE single point on a slab in our DFT code, with a search for lower electronic states, 2 runs (70 to 72 atoms): 36 to 179 s each on 16 vCPUs (AMD EPYC, Intel Xeon).", "rev-vdW-DF2 force constants of an adsorbate by finite differences in our DFT code (72 atoms): 980 s on 16 vCPUs (Intel Xeon)."]}